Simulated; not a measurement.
{"formula": "SrZnSnSe4", "space_group": "Ama2", "property": "band gap under pressure", "method": {"name": "r²SCAN+rVV10, from cells of slightly less and more volume with the shape and atoms relaxed, at 0 K", "program": "dft", "known_error": "In our tests of r²SCAN on nine mostly stiff crystals without moments, the gap's dE/d ln V was on average 1.0 eV from the measured one and its dE/dP 7 meV per GPa, though a soft crystal's error per GPa can be many times that."}, "notes": ["The slopes leave out spin–orbit coupling, which can change them.", "The remaining notes are on the crystal's structure and ground state.", "The gap in r²SCAN+rVV10 is typically 20 to 30% too narrow, by our tests."], "caution": "Some of these results are doubtful; see the notes after them.", "structure": {"cell": {"a": 10.876, "b": 10.957, "c": 6.569}, "sites": [["Sr", "4a", 0, 0, 0], ["Zn", "4b", 0.25, 0.1503, 0.4306], ["Sn", "4b", 0.25, 0.2791, 0.9977], ["Se", "4b", 0.25, 0.0852, 0.7785], ["Se", "4b", 0.25, 0.4486, 0.7447], ["Se", "8c", 0.075, 0.2516, 0.2522]], "relaxed_in": "r²SCAN+rVV10", "starting_structure": "a calculated one, made by putting other elements into a structure from the Materials Project or the Crystallography Open Database and relaxing it with the learned potential PET-OMat"}, "values": {"gap_slope_with_pressure_meV_per_GPa": 4.0, "gap_slope_with_log_volume_eV": -0.15, "least_direct_gap_slope_with_log_volume_eV": -1.43, "hydrostatic_bulk_modulus_GPa": 36.3}, "ground_state": {"method": "r²SCAN+rVV10", "program": "dft", "energy_above_hull_meV_per_atom": 12, "band_gap_eV": 2.11, "band_gap_with_spin_orbit_eV": 2.02, "magnetic_order": "none"}, "notes_on_the_results": {"notes": ["With 2% less and more volume (steps of 0.02 in ln V), and the shape and atoms relaxed, the pressure changes by +0.76 and −0.69 GPa, which is a bulk modulus of 36.3 GPa. Each 1% of volume changes a by 0.43%, b by 0.35% and c by 0.22%.", "The r²SCAN+rVV10 gap changes by +3 meV when squeezed and by −3 meV when stretched, so dE/d ln V is −0.15 eV and dE/dP is 4.0 meV per GPa.", "The least direct gap changes by +28 meV when squeezed and by −29 meV when stretched, so its dE/d ln V is −1.43 eV and its dE/dP is 39.5 meV per GPa.", "A slope of under 1 eV in the volume is within the method's error, so even its sign is unsure."]}, "run_times": {"this_property": ["r²SCAN+rVV10 relaxation in a fixed cell, 6 runs (14 atoms, 108 k-points): from 18 s (3 steps) to 37 s (4 steps) on 16 vCPUs (AMD EPYC), summing to 2.7 min.", "r²SCAN+rVV10 single point with band energies, 3 runs (14 atoms, bands at 24 k-points): from 11 s to 12 s (both of those: 32 k-points) on 16 vCPUs (AMD EPYC), summing to 34 s.", "Together these used 53 vCPU-minutes."]}}